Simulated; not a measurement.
{"film": "amorphous InGaZnO₄ of low density (4.75 g/cm³)", "defect": "an oxygen vacancy", "method": "Plane-wave PAW DFT in VASP 6.6.1, with the potentials In_d, Ga_d_GW, Zn, O and H, at 450 eV, in a periodic amorphous cell of about 72 metal atoms, made self-consistent at the one k-point (¼, ¼, ¼). Each run begins with a rough one in PBEsol, which in a charged cell gives a BRMIX warning, as it starts from neutral atoms. Every run is a single point at a structure that r²SCAN relaxed in our DFT code, in a cell that a learned potential had quenched. A defect's structure is a minimum from a search about one site. It needn't be the lowest there, nor its charge the stable one. The cell has one defect for about 100 O, and a uniform background cancels any charge. Its O are matched to the perfect film's by the least movement, which also names any vacant site, and a distance from the defect is from the nearest of that site and its H. r²SCAN and LAK are meta-GGAs, and HSE06 is a screened hybrid. A shift is a core electron's binding energy, as XPS sees it, less its element's mean in the perfect cell. An initial-state shift has no hole, and is that of the depth of r²SCAN's 1s level, for the metals too. A shift with the hole comes from the cost in total energy of taking an electron from one atom's O 1s, In 3d, Ga 2p or Zn 2p shell and out of the cell, while the valence electrons relax, without spin, and the atoms and the other core electrons are held. That cost less the 1s level's depth is set against its mean over eight O, or two atoms of that metal, drawn at random from the perfect cell, and the difference is added to the initial-state shift. A defect's cell is aligned with the perfect one on the levels of the half of the atoms that lie furthest from the defect. The atoms described are any hydroxyl's O, the nearest metal to any H on metal and, where electrons are trapped, the nearby metal or pair of metals whose spheres gain most s electrons in r²SCAN. Beside an H, those must also match the metals that hold the electrons in our DFT code. If that leaves no O or no metal, the most changed one is added, which is that within 4 Å whose 1s level the defect moves most, up or down. In, Ga and Zn count as bonded to O within 2.65, 2.35 and 2.5 Å, and to H within 2.45, 2.2 and 2.25, and H to O within 1.3.", "film's_making": "The film is modelled by 8 cubic, periodic and stoichiometric cells of 168 atoms, with no surface and no hydrogen of their own. A learned potential cooled each from a melt, at 10 K/ps from 1,900 to 700 K, in a swollen box that it then released, which left it less dense, with wider voids. r²SCAN relaxed the cells to zero pressure, though a cube keeps a shear stress of about 1 GPa, and aged them: it put a vacancy (neutral, and +2) or a proton at each O, or a hydride beside each metal atom, relaxed, undid that and relaxed again, and kept any form that was over 0.04 eV lower with no O–O or metal–metal bond. A wider search can still find lower ones. A sputtered or ALD film isn't made so, and its structure may differ.", "known_errors": "An initial-state shift can have the wrong sign beside a defect: in our first 450 or so defects, r²SCAN's hole added 0.4 to 1.0 eV at a hydroxyl, and took 0.3 to 1.0 eV from a metal with trapped electrons, 0.2 ± 0.1 from a hydride's metal and 0.1 ± 0.2 from an O beside a vacancy. Beside a charged defect that was alone, with no free carriers, the shifts would be roughly 0.2 eV higher for each positive charge and lower for each negative one, which can be 100% of them, and that isn't added. The few drawn atoms leave the zero of the shifts with a hole unsure by about 0.04 eV, or 8% of a shift of 0.5 eV. In five defects' cells, a cutoff of 600 eV or four k-points moved r²SCAN's shifts by at most 0.01 eV, or 2% of their mean size. Between gases, such shifts were within about 5% of those of PySCF with all electrons, though each metal had only two or three gases. No larger cell was tried, and no second code has repeated a film.", "lab_check": "Against hydroxyls' measured O 1s shifts in eight crystalline hydroxides and oxyhydroxides, r²SCAN's were 14% (0.16 eV) off on average, mostly too small, which passes our bar of 25%. LAK's and HSE06's were 12% off. In amorphous InGaZnO₄, ZnGa₂O₄ and ZnAl₂O₄, seven separations of O 1s from a metal's line, less the same in that metal's own oxide, were 92% (0.23 eV) off in r²SCAN, which misses that bar, though the sources themselves scatter by 0.1 to 0.3 eV. The shifts of metal–metal bonds in GaSe and InSe had the right sign and were 33% too small, but are too few for a test. No shift at a vacancy or a hydride was checked.", "series": "XPS shifts: oxygen vacancies in amorphous InGaZnO₄ of low density (4.75 g/cm³)", "cell": {"name": "cell 5, site 103", "atoms_with_no_defect": "In24 Ga24 Zn24 O96", "side_Å": 13.77, "film's_density_g/cm³": 4.75}, "charge": "0", "metals_about_the_vacant_site_in_the_perfect_film": "In3Ga", "atoms_within_4_Å_of_the_defect_or_described_below,_by_their_numbers_in_this_cell,_xyz_in_Å": "the vacant site: 0.00 0.00 0.00; In 8: -1.25 -0.34 0.97; In 21: -0.23 2.07 -0.59; O 80: 0.58 0.84 -2.22; In 0: -0.07 -1.17 -2.24; Ga 32: 2.43 -0.93 0.38; O 87: 1.85 -1.71 -1.46; O 151: 2.09 0.13 2.14; O 165: 1.49 -2.54 1.01; O 142: 3.08 0.64 -0.41; O 90: -3.11 -0.72 -0.10; O 140: -2.32 2.27 -0.48; O 159: 1.18 3.04 0.52; O 163: -0.48 2.03 2.61; O 88: -1.27 -2.74 -1.49; O 144: -1.71 -2.56 1.41; Zn 52: 1.58 2.13 2.16; O 155: -2.07 -0.60 -2.79; Zn 67: 2.64 1.00 -2.21; O 100: -2.20 -0.32 2.87; In 1: -3.31 0.76 -1.59", "atoms": [{"line": "O 1s of atom 140", "is": "the most changed O within 4 Å", "neighbours_(and_how_many_O_each_metal_has)": "Ga at 1.87 Å (4 O), In at 2.11 Å (4 O), In at 2.12 Å (5 O)", "from_the_defect_Å": 3.29, "in_the_perfect_film": "Ga at 1.95 Å (4 O), In at 2.15 Å (5 O), In at 2.16 Å (5 O), In at 2.62 Å (6 O)", "moved_from_there_Å": 0.32, "initial-state_shift_in_r²SCAN_eV": -0.15, "of_which_the_change_from_the_perfect_film_eV": -0.55, "shift_with_the_hole_eV": {"r²SCAN": -0.41, "LAK": -0.41, "HSE06": -0.43}}, {"line": "In 3d of atom 8", "is": "a metal with a share of the trapped electrons", "neighbours": "O at 2.12, 2.18 and 2.30 Å; nearest metal Ga at 3.04 Å", "from_the_defect_Å": 1.62, "in_the_perfect_film": "O at 2.07, 2.09, 2.09, 2.25, 2.39 and 2.62 Å; nearest metal Ga at 3.07 Å", "moved_from_there_Å": 0.61, "s_electrons_gained_in_r²SCAN": 0.21, "initial-state_shift_in_r²SCAN_eV": 0.1, "of_which_the_change_from_the_perfect_film_eV": -0.01, "shift_with_the_hole_eV": {"r²SCAN": -0.58, "LAK": -0.54, "HSE06": -0.64}}], "other_atoms_within_4_Å": {"columns": "the atom (and its neighbours), its distance from the defect in Å, its initial-state shift in r²SCAN, and the change in that from the perfect film, in eV", "rows": ["In 21 (4 O, was 5 O) 2.16 0.07 -0.01", "O 80 (In3Zn) 2.44 0.23 0.23", "In 0 (5 O, was 6 O) 2.53 -0.24 0.19", "Ga 32 (5 O) 2.62 0.50 0.19", "O 87 (In2GaZn) 2.91 0.25 0.29", "O 151 (Ga2Zn) 2.99 0.10 -0.06", "O 165 (InGaZn2) 3.12 0.19 -0.02", "O 142 (InGaZn) 3.17 -0.24 -0.13", "O 90 (In2Ga) 3.19 -0.58 -0.22", "O 159 (InZn2) 3.30 -0.37 -0.19", "O 163 (InGaZn, was In2Ga) 3.34 -0.16 -0.31", "O 88 (InGa2) 3.37 -0.23 -0.06", "O 144 (In2GaZn) 3.39 -0.01 0.10", "Zn 52 (4 O) 3.42 -0.28 -0.08", "O 155 (In2GaZn) 3.53 0.09 -0.09", "Zn 67 (4 O) 3.59 0.13 -0.01", "O 100 (In3) 3.63 -0.35 -0.04", "In 1 (5 O) 3.75 -0.18 -0.19"]}, "initial-state_shifts_in_r²SCAN_of_the_cell's_95_O": {"mean_change_from_the_perfect_film_of_the_13_within_4_Å_eV": -0.08, "greatest_eV": {"here": 0.83, "at_the_same_sites_in_the_perfect_film": 0.91}, "number_over_+0.8_eV": {"here": 1, "at_the_same_sites_in_the_perfect_film": 2}}, "mean_seconds_for_one_hole_on_16_vCPUs,_with_the_last_two_starting_from_r²SCAN's_orbitals": {"the start in PBEsol": 294, "r²SCAN": 518, "LAK": 561, "HSE06": 2700}, "run_times": ["r²SCAN ground state, with core levels and field gradients, in VASP, 2 runs (167 to 168 atoms): 758 to 845 s each on 16 vCPUs (AMD EPYC, Intel Xeon).", "single points with a core hole in r²SCAN, then LAK, then HSE06, in VASP, 2 runs (167 atoms): 3,129 to 5,023 s each on 16 vCPUs (AMD EPYC).", "LAK ground state, with core levels and field gradients, in VASP (167 atoms): 795 s on 16 vCPUs (Intel Xeon).", "HSE06 ground state, with core levels and field gradients, in VASP (167 atoms): 4,641 s on 16 vCPUs (AMD EPYC)."]}